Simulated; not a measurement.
{"series": "Loss of NCO from Sb(NCO)Z2 as a radical, in the gas", "what_changes": "the ligand Z, which stays", "about": "These values are gathered from the members' own records, and the series may have further members that aren't given here. A pair of members is compared in the methods that have both. The methods disagree on it if two put it in opposite orders, each by more than any stated margin, and it's otherwise too close to tell if one is within that margin. Signs are counted likewise. A percentage is null where the mean size is within the margin. Agreement between methods doesn't show that they're right.", "quantities": [{"quantity": "the reaction's enthalpy at 298 K, in kJ/mol", "methods_and_checks": ["Single points, in Gaussian bases, on PBE0-D3(BJ) structures, with shared vibrational and spin–orbit terms. CCSD(T) is in a triple-zeta basis, with MP2's correction to quadruple zeta. A member may never have been made. The check that follows covers only the members that are marked as within it. On 36 measured main-group bond enthalpies (nearly all to H, halogens or alkyls, and none of them to Ga or In), ωB97M-V is off by a mean of 10 kJ/mol (3.1%), and passes the marks that were set beforehand."], "members": [{"member": "SbH2(NCO) (Z = H)", "ωB97M-V": 307.2, "PBE0-D3(BJ)": 309.0, "r²SCAN-D4": 298.8, "ωB97M(2)": 316.4, "CCSD(T)": 307.4}, {"member": "SbMe2(NCO) (Z = Me)", "ωB97M-V": 339.6, "PBE0-D3(BJ)": 339.5, "r²SCAN-D4": 330.9, "ωB97M(2)": 349.7, "CCSD(T)": 340.4}, {"member": "SbCl2(NCO) (Z = Cl)", "ωB97M-V": 322.0, "PBE0-D3(BJ)": 322.9, "r²SCAN-D4": 316.7, "ωB97M(2)": 333.2, "CCSD(T)": 324.5}, {"member": "Sb(NCO)3 (Z = NCO, isocyanato)", "ωB97M-V": 326.8, "PBE0-D3(BJ)": 326.1, "r²SCAN-D4": 319.9, "ωB97M(2)": 337.7, "CCSD(T)": 330.1}], "agreement": {"margin": 4.0, "all methods": {"on_each_member's_sign": {"agree": 4, "disagree": 0}, "on_each_pair's_order": {"agree": 5, "disagree": 0, "too_close_to_tell": 1}}, "PBE0-D3(BJ) against ωB97M-V": {"on_each_member's_sign": {"agree": 4, "disagree": 0}, "on_each_pair's_order": {"agree": 5, "disagree": 0, "too_close_to_tell": 1}, "mean_difference": 0.475, "mean_absolute_difference_as_percent_of_the_mean_size": 0.3, "mean_absolute_difference_in_changes_between_members_as_percent_of_their_mean_size": 8.3}, "r²SCAN-D4 against ωB97M-V": {"on_each_member's_sign": {"agree": 4, "disagree": 0}, "on_each_pair's_order": {"agree": 5, "disagree": 0, "too_close_to_tell": 1}, "mean_difference": -7.33, "mean_absolute_difference_as_percent_of_the_mean_size": 2.3, "mean_absolute_difference_in_changes_between_members_as_percent_of_their_mean_size": 11.5}, "ωB97M(2) against ωB97M-V": {"on_each_member's_sign": {"agree": 4, "disagree": 0}, "on_each_pair's_order": {"agree": 6, "disagree": 0}, "mean_difference": 10.3, "mean_absolute_difference_as_percent_of_the_mean_size": 3.2, "mean_absolute_difference_in_changes_between_members_as_percent_of_their_mean_size": 6.7}, "CCSD(T) against ωB97M-V": {"on_each_member's_sign": {"agree": 4, "disagree": 0}, "on_each_pair's_order": {"agree": 6, "disagree": 0}, "mean_difference": 1.7, "mean_absolute_difference_as_percent_of_the_mean_size": 0.5, "mean_absolute_difference_in_changes_between_members_as_percent_of_their_mean_size": 10.8}}}, {"quantity": "the length of the bond that breaks, in Å", "methods_and_checks": ["Relaxed in PBE0-D3(BJ), in the DFT code. On 33 measured gas-phase bond lengths, PBE0-D3(BJ) is off by a mean of 0.009 Å (0.5%), and passes the marks that were set beforehand."], "members": [{"member": "SbH2(NCO) (Z = H)", "PBE0-D3(BJ)": 2.031}, {"member": "SbMe2(NCO) (Z = Me)", "PBE0-D3(BJ)": 2.046}, {"member": "SbCl2(NCO) (Z = Cl)", "PBE0-D3(BJ)": 2.011}, {"member": "Sb(NCO)3 (Z = NCO, isocyanato)", "PBE0-D3(BJ)": 2.021}]}]}